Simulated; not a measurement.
{"formula": "NaTlFe2Cl8", "space_group": "C2/m", "property": "orbital make-up of the electronic states", "method": {"name": "r²SCAN+U+rVV10 (U = 2.5 eV on Fe), with Löwdin's projections of the states", "program": "our DFT code", "known_error": "In our tests on eleven compounds of Cr to Ni, VASP's U, which acts on other orbitals than our DFT code's, gave the d states 1 to 9 points more of the valence edge, in one made the lowest empty state another band's, and moved the d states' centre up by up to 0.4 eV and the anion's p down by up to 0.6 in the five where those were compared, while another choice of orbitals often changes a share by 10 to 60% of itself."}, "notes": ["Our DFT code projects the states on free atoms' orbitals, made orthogonal by Löwdin's method, and our own script averages over energy, so counts and shares are approximate.", "A shell's centre is the mean energy of the middle 80% of its filled states, over all its element's atoms, and its marks are the means around their 10% and 90% points. Its count includes its share of the bonds, so a formally empty shell has one too.", "Energies are from the valence-band top, and states are counted down to −12 eV, or −17 for Tl 6s, Tl 6p and Cl 3p. A shell may have gaps between its marks, so its centre is a mean and needn't be a level. Weight in a distant band can pull a mark far out, and the centre too.", "The U lowers the filled states of the shell that it acts on and raises the empty ones, so these figures depend on its size.", "The shares of the highest filled and the lowest empty state are means over any states that are degenerate with them. Those within 0.3 eV can differ, since a flatter band nearby can outweigh that state.", "The rest of the states lies in shells that aren't named, such as most elements' outer s, or in no orbital, as between the atoms. Most metals' empty p shells aren't projected on, so their neighbours' counts and shares take in part of that weight.", "These states are calculated without spin–orbit coupling, which would split Tl 6p.", "The remaining notes are on the crystal's structure and ground state.", "In our tests on five chlorides and bromides, the gap in r²SCAN with a U was up to 1.5 eV too narrow.", "r²SCAN+U+rVV10 can choose the wrong magnetic order, or give one to a crystal that really has none."], "structure": {"cell": {"a": 10.137, "b": 7.298, "c": 9.294, "beta": 97.72}, "sites": [["Na", "2a", 0, 0, 0], ["Tl", "2c", 0, 0, 0.5], ["Fe", "4i", 0.4045, 0, 0.226], ["Cl", "4i", 0.2703, 0, 0.0202], ["Cl", "4i", 0.3132, 0, 0.4279], ["Cl", "8j", -0.033, 0.2525, 0.7727]], "relaxed_in": "r²SCAN+U+rVV10 (U = 2.5 eV on Fe)", "starting_structure": "a calculated one from the Alexandria database"}, "values": {"filled_shells": {"Tl 6s": {"electrons_per_atom": 2.0, "centre_eV": -2.55, "lower_mark_eV": -4.0, "upper_mark_eV": -0.1}, "Tl 6p": {"electrons_per_atom": 0.6, "centre_eV": null, "lower_mark_eV": null, "upper_mark_eV": -0.9}, "Fe 3d": {"electrons_per_atom": 5.8, "centre_eV": -5.32, "lower_mark_eV": -6.0, "upper_mark_eV": -1.4}, "Cl 3p": {"electrons_per_atom": 5.5, "centre_eV": -1.5, "lower_mark_eV": -3.2, "upper_mark_eV": -0.4}}, "shares_within_0.3_eV_of_the_valence_band_top_percent": {"Cl 3p": 80, "Tl 6s": 14, "Fe 3d": 4, "the rest": 1}, "shares_within_0.3_eV_of_the_conduction_band_bottom_percent": {"Fe 3d": 79, "Cl 3p": 18, "Tl 6p": 1, "the rest": 3}, "shares_of_the_highest_filled_state_percent": {"Cl 3p": 76, "Tl 6s": 18, "Fe 3d": 5, "the rest": 1}, "shares_of_the_lowest_empty_state_percent": {"Fe 3d": 85, "Cl 3p": 11, "Tl 6p": 1, "the rest": 2}}, "ground_state": {"method": "r²SCAN+U+rVV10", "program": "our DFT code", "energy_above_hull_meV_per_atom": 25, "magnetic_order": "antiferromagnetic"}, "notes_on_the_results": {"notes": ["Part of Tl 6p lies far down, among the s bands, which pull its lower mark down to −14.1 eV, and can pull its centre too, which comes out at −4.72 eV, so neither is given as a value."]}, "run_times": {"this_property": ["Our DFT code, r²SCAN+U+rVV10 single point with density of states (24 atoms, 45 k-points, 360-point k-mesh for the density of states, spin-polarised): 6.0 min on 16 vCPUs (Intel Xeon)."]}}